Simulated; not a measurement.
{"formula": "Cu5Al", "space_group": "Cmmm", "property": "optical response and colour of a metal", "method": {"name": "r²SCAN", "program": "dft", "known_error": "In our tests on 21 metals, its reflectance near 633 nm missed the measured one by 4 percentage points in the median, but by 19 to 28 in copper, TiN and AuAl₂, and in an earlier test by 38 in VN."}, "notes": ["The spectrum is that of independent particles, without local fields or spin–orbit coupling. The free electrons' damping isn't calculated, but taken as 0.1 eV. The transitions between bands are smeared by 0.1 eV, and their lifetimes, which would smooth peaks and dips, are left out.", "A reflectance is a flat surface's at normal incidence, and the colour is that of its mirror reflection in daylight. They and ε are means over polarisations. The film is free-standing and has that mean ε, and the sunlight is AM1.5G. The sphere is far smaller than the wavelength, and a value for a range is a mean over photon energy. The dip is the lowest clear local minimum from 390 to 750 nm, and its place is only rough.", "r²SCAN puts the filled d bands of Cu too high, so any transitions from them begin too low, in a true metal by some tenths of an eV.", "The lowest plasmon is taken as the first energy at which ε₁ rises through zero with an ε₂ under 2, or under 5 if that zero is sharp. The strongest peak of energy loss can lie far higher. Over 8 eV ε₁ often grazes zero, so the plasmon can be many eV wide, and another zero could have counted. Its energy hasn't been tested against measurement."], "values": {"unscreened_plasma_energy_of_free_electrons_eV": 8.36, "least_unscreened_plasma_energy_over_polarisations_eV": 7.98, "polarisation_of_plasmon_and_onset": "none, as they are those of the mean ε", "lowest_plasmon_eV": 11.85, "interband_onset_eV": null, "reflectance_percent": {"450 nm": 40, "550 nm": 67, "633 nm": 88, "650 nm": 90}, "permittivity_at_633_nm": {"ε1": -13, "ε2": 3.6}, "dip_in_reflectance": {"wavelength_nm": 460, "reflectance_percent": 39}, "interband_ε2": {"0.5 eV": 63, "0.75 eV": 42, "1 eV": 13, "1.25 eV": 6.5, "1.5 eV": 3.7, "2 eV": 2.9, "3 eV": 11, "5 eV": 6.3}, "plasmonic_quality_−ε1/ε2_at_633_nm": 3.7, "colour_CIELAB": {"L*": 86, "a*": 6, "b*": 26, "C*": 26}, "sunlight_absorbed_by_an_opaque_piece_percent": 19, "daylight_through_a_10_nm_film_percent": 51, "width_of_hyperbolic_range_eV": 0.0, "absorption_of_a_small_sphere_in_water_um2_per_um3": {"400 to 700 nm": 27, "700 to 1350 nm": 0.87}, "mean_interband_ε2_from_800_to_2500_nm": 23}, "structure": {"cell": {"a": 3.629, "b": 10.814, "c": 3.627}, "sites": [["Cu", "2a", 0, 0, 0], ["Cu", "4i", 0, 0.3313, 0], ["Cu", "4j", 0, 0.1665, 0.5], ["Al", "2c", 0.5, 0, 0.5]], "relaxed_in": "r²SCAN", "starting_structure": "a calculated one from the Alexandria database"}, "ground_state": {"method": "r²SCAN", "program": "dft", "energy_above_hull_meV_per_atom": 9, "magnetic_order": "none"}, "notes_on_the_results": {"notes": ["The free electrons' plasma energy is 8.36 eV (8.7 along a, 8.0 along b and 8.4 along c). With the transitions between bands, the lowest plasmon lies at 11.85 eV, where the mean ε₁ rises through zero and ε₂, with the free electrons' part, is 1.7.", "Up to 8 eV, the mean ε₂ of the transitions between bands has a local peak of 11 at 3.0 eV. It is already over 1 at 0.3 eV, the lowest energy that is looked at, so no onset is given. A clear window, in which it stays under 1 just above the plasmon, is looked for only where the plasmon lies under 5 eV.", "Between 0.5 and 5 eV, a small sphere of it in water absorbs with its most prominent peak at 2.51 eV, where its cross-section for each volume is 46 μm² per μm³ and ε is −3.2 + 5.7i for the polarisation that absorbs most. By 5 eV that cross-section has risen further, to 74. The sphere's plasmon needs ε₁ near −3.5 and a small ε₂.", "From 2.75 eV to 2.92 eV, ε₁ is negative for one polarisation and positive for another. But to count as hyperbolic it has to be larger in size than ε₂ in both, and no such range is 0.05 eV wide. Within that stretch it comes nearest at 2.84 eV, where ε is 0.45 + 9.5i along a, −1.4 + 9.9i along b and 0.11 + 9.8i along c.", "The remaining notes are on the crystal's structure and ground state.", "The crystal lies 9 meV per atom above another structure of this formula, one from Alexandria in space group P-62m."]}, "run_times": {"this_property": ["r²SCAN single point with independent-particle optics (6 atoms, 768 k-points, 75 bands, k·p interpolation between the k-points): 91 s on 4 vCPUs (Intel Xeon)."]}}